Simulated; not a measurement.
{"formula": "Ca3Cu6Zn2", "space_group": "Im-3m", "property": "relaxed structure and formation energy", "method": {"name": "r²SCAN", "program": "dft", "known_error": "On alloys and other crystals with few anions or none in our tests, it missed measured formation enthalpies by 0.05 eV per atom and volumes by 1.5% on average. Its competing phases and elements may have used any of our builds. Put on one zero, their energies agreed within 0.13 meV per atom in nine of ten, but about one magnetic run in fifty ended in another state."}, "notes": ["A learned potential took the relaxation's first steps, and DFT finished it. No distortion of lower symmetry was looked for, except any that an order of spins or orbitals brings, so the crystal may be unstable against one.", "The hull is built from a list of measured and predicted phases of these elements, in the same method. Most of those were relaxed by a learned potential and then loosely by DFT, which in a few left the potential's cell as it was.", "In our tests the cohesive energies of 22 transition metals missed by 0.4 eV per atom on average, and a compound carries its elements' errors in proportion.", "The states at the Fermi level are averaged over about 0.1 eV.", "The formation energy is relative to fcc Ca, fcc Cu and hcp Zn.", "Our list of phases has no other structure of this formula, so none was compared."], "structure": {"cell": {"a": 9.147}, "sites": [["Ca", "12e", 0.2891, 0, 0], ["Cu", "24h", 0, 0.3301, 0.3301], ["Zn", "8c", 0.25, 0.25, 0.25]], "relaxed_in": "r²SCAN", "before_relaxation": {"source": "a calculated one from the Alexandria database", "space_group": "Im-3m", "cell": {"a": 9.247}, "sites": [["Ca", "12e", 0.2878, 0, 0], ["Cu", "24h", 0, 0.3312, 0.3312], ["Zn", "8c", 0.25, 0.25, 0.25]]}}, "values": {"formation_energy_eV_per_atom": -0.139, "energy_above_hull_meV_per_atom": 34, "cohesive_energy_eV_per_atom": 3.1, "band_gap_eV": 0.0, "states_at_fermi_level_per_eV_per_atom": 0.47, "unenhanced_sommerfeld_coefficient_mJ_per_K2_per_mol_of_atoms": 1.12, "density_g_per_cm3": 5.49, "volume_Å3_per_atom": 17.4, "magnetic_order": "none", "dimensions_of_bonding": 3, "is_polar": false, "nearest_neighbours_Å": {"Cu–Zn": 2.51, "Ca–Cu": 2.92}, "neighbours": {"Ca": "8 Cu (4 at 2.92 and 4 at 3.04 Å), 4 Zn at 3.25 Å and 4 Ca at 3.74 Å", "Cu": "2 Zn at 2.51 Å, 6 Cu (4 at 2.64 and 2 at 3.11 Å) and 4 Ca (2 at 2.92 and 2 at 3.04 Å)", "Zn": "6 Cu at 2.51 Å and 6 Ca at 3.25 Å [icosahedron]"}, "lowest_mixture_of_other_formulas": [{"formula": "Ca3Cu4Zn2", "space_group": "C2/m", "share_of_atoms": 0.545, "formation_energy_eV_per_atom": -0.188, "structure_is_from": "OQMD"}, {"formula": "CaCu5", "space_group": "P6/mmm", "share_of_atoms": 0.364, "formation_energy_eV_per_atom": -0.115, "structure_is_from": "the Materials Project"}, {"formula": "CaZn2", "space_group": "Imma", "share_of_atoms": 0.091, "formation_energy_eV_per_atom": -0.318, "structure_is_from": "the Materials Project"}], "energy_above_that_mixture_meV_per_atom": 34}, "notes_on_the_results": {"notes": ["The relaxed crystal is itself among the listed phases, one from Alexandria.", "No lower state came from starting with parallel spins."]}, "run_times": {"relaxation_and_ground_state": ["The learned potential PET-MAD, first guess at the structure, which DFT may not use (22 atoms): 17 s on 4 vCPUs (AMD EPYC).", "r²SCAN single point, 5 runs (22 atoms): from 14 s (5×5×5 k-mesh, light settings) to 40 s (5×5×5 k-mesh, spin-polarised, light settings) on 4 vCPUs (Intel Xeon), summing to 2.3 min.", "r²SCAN relaxation (22 atoms, 5×5×5 k-mesh, 5 steps): 28 s on 4 vCPUs (Intel Xeon 6975P-C).", "r²SCAN single point with band energies (22 atoms, 5×5×5 k-mesh, bands at 39 k-points): 23 s on 16 vCPUs (Intel Xeon).", "Together these used 18 vCPU-minutes."]}}